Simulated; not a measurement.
{"formula": "Na2RuO4", "space_group": "P2_1/c", "property": "Mössbauer parameters", "of": {"nucleus": "99Ru"}, "method": {"name": "r²SCAN", "program": "dft", "known_error": "In our tests its isomer shifts missed 11 measured ones by 0.06 mm/s on average, of a range of 1.9."}, "notes": ["The parameters are for atoms at rest. Velocities are for the γ ray of 89.4 keV. The coupling is eQVzz, for the excited level's tabulated quadrupole moment Q of +231 mb (Stone, IAEA, INDC(NDS)-0833, 2021). A site's number counts its element's sites in the structure's order.", "The hyperfine field rests on the calculated magnetic order, leaves out its orbital and dipolar parts, which can be as large, and isn't given as a value. In our tests on two oxides, with parallel spins, it was 0.9 and 2.9 times the measured one.", "The isomer shift is against Ru metal, from the density at the nucleus by a straight line that is fitted to the measured shifts of 11 sites. Four of those are complex ions, which we calculated in salts of our own choice. We haven't compared this nucleus's calculated couplings with measured ones.", "The gradients are those of the magnetic state, whose order, uneven filling of the orbitals or slight distortion can give a site a gradient or an asymmetry that the structure's symmetry forbids.", "The gradient at Ru depends on how its open d shell is filled, which spin–orbit coupling, left out here, can change. In our tests on four salts of Fe with nearly degenerate d orbitals, the splittings were mostly 1.6 to 3 times too large.", "The remaining notes are on the crystal's structure and ground state.", "r²SCAN can choose the wrong magnetic order, or give one to a crystal that really has none."], "caution": "The crystal's structure or ground state is in some doubt; see the notes after the results.", "structure": {"cell": {"a": 10.635, "b": 7.013, "c": 10.838, "beta": 119.37}, "sites": [["Na", "4e", 0.1489, 0.0823, 0.0795], ["Na", "4e", 0.1946, 0.5431, 0.0897], ["Na", "4e", 0.3125, 0.0153, 0.9132], ["Na", "4e", 0.3441, 0.5011, 0.899], ["Ru", "4e", 0.0003, 0.2432, 0.7514], ["Ru", "4e", 0.4983, 0.7265, 0.7514], ["O", "4e", 0.0176, 0.1448, 0.6115], ["O", "4e", 0.0211, 0.5082, 0.3423], ["O", "4e", 0.1605, 0.1877, 0.407], ["O", "4e", 0.1732, 0.7371, 0.2642], ["O", "4e", 0.3362, 0.2231, 0.7532], ["O", "4e", 0.3345, 0.6388, 0.6126], ["O", "4e", 0.4513, 0.525, 0.1503], ["O", "4e", 0.493, 0.6832, 0.4]], "relaxed_in": "r²SCAN", "starting_structure": "a measured one from the Crystallography Open Database"}, "values": {"sites": {"Ru1": {"isomer_shift_mm_per_s": 0.42, "quadrupole_coupling_mm_per_s": -1.21, "Vzz_1e21_V_per_m2": -15.7, "asymmetry": 0.28, "Vzz_axis": "at 90° to its shortest bond (to O)", "contact_hyperfine_field_T": null}, "Ru2": {"isomer_shift_mm_per_s": 0.41, "quadrupole_coupling_mm_per_s": -1.14, "Vzz_1e21_V_per_m2": -14.7, "asymmetry": 0.42, "Vzz_axis": "at 89° to its shortest bond (to O)", "contact_hyperfine_field_T": null}}, "mean_isomer_shift_mm_per_s": 0.41}, "ground_state": {"method": "r²SCAN", "program": "dft", "energy_above_hull_meV_per_atom": 0, "magnetic_order": "antiferromagnetic"}, "notes_on_the_results": {"notes": ["At Ru1 the calculation gives a contact hyperfine field of size 32.0 T.", "At Ru2 the calculation gives a contact hyperfine field of size 32.0 T.", "By Löwdin's projections, Ru1's d orbitals hold 5.94 electrons, and dxy + dx²−y² − (dxz + dyz)/2 − dz² is −0.32, with z along the axis of Vzz; Ru2's d orbitals hold 5.94 electrons, and dxy + dx²−y² − (dxz + dyz)/2 − dz² is −0.33, with z along the axis of Vzz. These counts move charge from anions to cations, so they compare only between sites with like neighbours, and to about 0.03 electron. A positive imbalance makes Vzz more positive, but uneven p orbitals, which aren't counted, often outweigh it.", "The remaining notes are on the crystal's structure and ground state.", "Learned potentials relaxed some other structures of this formula and put them higher, and DFT didn't calculate them, so one may still be lower.", "Without a U, the gap in r²SCAN of a compound with moments on an open d shell can be several times too narrow.", "The ground state leaves out spin–orbit coupling, which is strong on Ru, and can change or remove the moments, and with them the order and any gap."]}, "run_times": {"this_property": ["r²SCAN single point with electric field gradients (56 atoms, 60 k-points, spin-polarised): 3.5 min on 16 vCPUs (AMD EPYC).", "r²SCAN single point (56 atoms, 60 k-points, spin-polarised): 3.9 min on 16 vCPUs (AMD EPYC).", "Together these used 2.0 vCPU-hours."]}}